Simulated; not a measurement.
{"formula": "Sr2VS4", "space_group": "P2_1/m", "property": "band gap and magnetic moments under pressure", "method": {"name": "r²SCAN+rVV10, from cells of slightly less and more volume with the shape and atoms relaxed, at 0 K", "program": "dft", "known_error": "In our tests of r²SCAN on nine mostly stiff crystals without moments, the gap's dE/d ln V was on average 1.0 eV from the measured one and its dE/dP 7 meV per GPa, though a soft crystal's error per GPa can be many times that, and those tests say nothing of a magnet's slopes."}, "notes": ["The remaining notes are on the crystal's structure and ground state.", "Without a U, the gap in r²SCAN+rVV10 of a compound with moments on an open d shell can be several times too narrow.", "r²SCAN+rVV10 can choose the wrong magnetic order, or give one to a crystal that really has none."], "caution": "Some of these results are doubtful; see the notes after them.", "structure": {"cell": {"a": 6.691, "b": 6.59, "c": 8.238, "beta": 108.25}, "sites": [["Sr", "2e", 0.2157, 0.25, 0.0496], ["Sr", "2e", 0.2687, 0.25, 0.5687], ["V", "2e", 0.7677, 0.25, 0.1981], ["S", "2e", 0.5789, 0.25, 0.3739], ["S", "2e", 0.6027, 0.25, 0.923], ["S", "4f", 0.0037, 0.0013, 0.7387]], "relaxed_in": "r²SCAN+rVV10", "starting_structure": "a calculated one from the Alexandria database"}, "values": {"gap_slope_with_pressure_meV_per_GPa": -32.0, "gap_slope_with_log_volume_eV": 1.17, "least_direct_gap_slope_with_log_volume_eV": 0.43, "log_moment_slope_with_log_volume": 0.39, "hydrostatic_bulk_modulus_GPa": 36.5}, "ground_state": {"method": "r²SCAN+rVV10", "program": "dft", "energy_above_hull_meV_per_atom": 51, "band_gap_eV": 0.35, "magnetic_order": "antiferromagnetic"}, "notes_on_the_results": {"notes": ["With 1% less and more volume (steps of 0.01 in ln V), and the shape and atoms relaxed, in the same magnetic order, the pressure changes by +0.38 and −0.36 GPa, which is a bulk modulus of 36.5 GPa. Each 1% of volume changes a by 0.34%, b by 0.54% and c by 0.09%, and the angles too.", "The r²SCAN+rVV10 gap changes by −13 meV when squeezed and by +10 meV when stretched, so dE/d ln V is 1.17 eV and dE/dP is −32.0 meV per GPa.", "The least direct gap changes by −4 meV when squeezed and by +5 meV when stretched, so its dE/d ln V is 0.43 eV and its dE/dP is −11.6 meV per GPa.", "The integral of the spin density's size, which is 0.19 μB per atom, changes by −0.39% when squeezed and by +0.40% when stretched, so d ln m/d ln V is 0.39.", "A slope of under 1 eV in the volume is within the method's error, so even its sign is unsure.", "The remaining notes are on the crystal's structure and ground state.", "In its magnetic order, a distortion strains the crystal by up to 0.5% and shifts atoms by up to 0.04 Å, which is averaged out in the structure that is given."]}, "run_times": {"this_property": ["r²SCAN+rVV10 relaxation in a fixed cell, 11 runs (28 atoms, 72 k-points, spin-polarised): from 40 s (2 steps) to 2.3 min (4 steps) on 16 vCPUs, summing to 16 min.", "r²SCAN+rVV10 single point with band energies, 3 runs (28 atoms, 72 k-points, spin-polarised): from 58 s (bands at 38 k-points) to 72 s (bands at 37 k-points) on 16 vCPUs (AMD EPYC), summing to 3.2 min.", "Together these used 5.0 vCPU-hours."]}}